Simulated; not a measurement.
{"formula": "NaHgAlCl4", "space_group": "P2_1/m", "property": "orbital make-up of the electronic states", "method": {"name": "r²SCAN+rVV10, with Löwdin's projections of the states", "program": "our DFT code", "known_error": "In our tests on 61 crystals, our DFT code and VASP agreed within 0.05 eV on a centre and 1 point on a share nine times in ten, but another choice of orbitals often changes a share by 10 to 60% of itself, and typically moves a centre by 0.1 eV, or by 0.3 for an early metal's d and 0.7 for a metal's p."}, "notes": ["Our DFT code projects the states on free atoms' orbitals, made orthogonal by Löwdin's method, and our own script averages over energy, so counts and shares are approximate.", "A shell's centre is the mean energy of the middle 80% of its filled states, over all its element's atoms, and its marks are the means around their 10% and 90% points. Its count includes its share of the bonds, so a formally empty shell has one too.", "Energies are from the valence-band top, and states are counted down to −17 eV. A shell may have gaps between its marks, so its centre is a mean and needn't be a level. Weight in a distant band can pull a mark far out, and the centre too.", "The shares of the highest filled and the lowest empty state are means over any states that are degenerate with them. Those within 0.3 eV can differ, since a flatter band nearby can outweigh that state.", "These states are calculated without spin–orbit coupling, which would split Hg 5d.", "The remaining notes are on the crystal's structure and ground state.", "The gap of a halide in r²SCAN+rVV10 is typically 25 to 35% too narrow, by our tests."], "caution": "Some of these results are doubtful; see the notes after them.", "values": {"filled_shells": {"Hg 5d": {"electrons_per_atom": 10.0, "centre_eV": -4.11, "lower_mark_eV": -4.3, "upper_mark_eV": -3.9}, "Al 3p": {"electrons_per_atom": 1.5, "centre_eV": null, "lower_mark_eV": null, "upper_mark_eV": -3.9}, "Cl 3p": {"electrons_per_atom": 5.5, "centre_eV": -3.47, "lower_mark_eV": -5.2, "upper_mark_eV": -2.5}}, "shares_within_0.3_eV_of_the_valence_band_top_percent": {"Cl 3p": 4, "Al 3p": 1, "the rest": 95}, "shares_within_0.3_eV_of_the_conduction_band_bottom_percent": {"Cl 3p": 8, "Al 3p": 4, "the rest": 88}, "shares_of_the_highest_filled_state_percent": {"Cl 3p": 2, "the rest": 98}, "shares_of_the_lowest_empty_state_percent": {"Cl 3p": 7, "Al 3p": 2, "the rest": 91}}, "structure": {"cell": {"a": 6.728, "b": 6.779, "c": 9.069, "beta": 100.81}, "sites": [["Na", "2e", 0.1903, 0.25, 0.4369], ["Hg", "2e", 0.8789, 0.25, 0.9564], ["Al", "2e", 0.6637, 0.25, 0.3367], ["Cl", "2e", 0.3799, 0.25, 0.1872], ["Cl", "2e", 0.6092, 0.25, 0.5641], ["Cl", "4f", 0.149, 0.499, 0.6875]], "relaxed_in": "r²SCAN+rVV10", "starting_structure": "a calculated one from the Alexandria database"}, "ground_state": {"method": "r²SCAN+rVV10", "program": "our DFT code", "energy_above_hull_meV_per_atom": 78, "magnetic_order": "none"}, "notes_on_the_results": {"notes": ["Part of Al 3p lies far down, among the s bands, which pull its lower mark down to −15.8 eV, and can pull its centre too, which comes out at −9.12 eV, so neither is given as a value.", "The rest of the states lies in shells that aren't named, such as most elements' outer s, or in no orbital, as between the atoms. At the valence-band top and conduction-band bottom it is so large that the named shells are a poor description. Most metals' empty p shells aren't projected on, so their neighbours' counts and shares take in part of that weight.", "The remaining notes are on the crystal's structure and ground state.", "The crystal's relaxation moved far from the starting structure."]}, "run_times": {"this_property": ["Our DFT code, r²SCAN+rVV10 single point with density of states (14 atoms, 48 k-points, 504-point k-mesh for the density of states): 48 s on 16 vCPUs (Intel Xeon)."]}}